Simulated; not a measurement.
{"formula": "BaSrMgBi2", "space_group": "Cmc2_1", "property": "Pockels effect", "method": {"name": "r²SCAN perturbation theory for χ⁽²⁾, the Raman tensors and the Born charges, and r²SCAN+rVV10 finite displacements for the vibrations at Γ, in a clamped cell at 0 K and at low optical frequency", "program": "The DFT code, with our own scripts for combining those by Veithen, Gonze and Ghosez's formula", "known_error": "In our tests on three crystals whose gaps in r²SCAN are under 1.5 eV, CdSe's r was 0.9 times the measured one, GaAs's 1.4 times, and CuCl's had the wrong sign."}, "notes": ["r is in Voigt's notation, with x, y and z along a, b and c. Symmetry gives the entries that aren't listed, and all change sign in the inverted crystal.", "Each largest value is over all polarisations of the light and directions of the field. The field's sense, which isn't given, is the one that makes r positive, and its parts' signs follow that.", "A field E changes the refractive index n by −n³rE/2.", "If spin–orbit coupling, which this response leaves out, makes the real gap narrower than r²SCAN's is without it, the electrons' response is probably larger, and if it closes or inverts the gap these values don't hold.", "The tests that give the known error had no compound of Bi.", "The remaining notes are on the crystal's structure and ground state.", "The ground state's two gaps alone don't show whether spin–orbit coupling has inverted the bands.", "Without spin–orbit coupling, the gap in r²SCAN+rVV10 of a compound of Pb, Bi or Po can be far wider than the real one, as it is in PbTe and Bi₂Te₃.", "With spin–orbit coupling a gap in r²SCAN+rVV10 is usually too narrow, unless the bands are inverted, so it needn't be nearer the real one than the gap without."], "structure": {"cell": {"a": 4.951, "b": 18.918, "c": 7.881}, "sites": [["Ba", "4a", 0, 0.201, 0], ["Sr", "4a", 0, 0.0228, 0.3029], ["Mg", "4a", 0, 0.4067, 0.1404], ["Bi", "4a", 0, 0.1667, 0.5471], ["Bi", "4a", 0, 0.4382, 0.5183]], "relaxed_in": "r²SCAN+rVV10", "starting_structure": "a guess, made by putting other elements into another crystal's structure, and relaxing or resizing it with learned potentials"}, "values": {"largest_r_pm_per_V": 2.08, "largest_n3r_pm_per_V": 67.8, "largest_n3r_over_the_permittivity_along_the_field_pm_per_V": 3.83, "of_the_largest_r": {"light_polarised": "along b", "field": "along c", "electrons_part_pm_per_V": 0.81, "ions_part_pm_per_V": 1.27, "clamped_permittivity_along_the_field": 17.7, "vibrations_that_give_most": [{"frequency_cm-1": 57, "part_pm_per_V": 0.9, "kinetic_energy": "64% on Bi, 20% on Ba and 16% on Sr"}, {"frequency_cm-1": 77, "part_pm_per_V": 0.62, "kinetic_energy": "85% on Bi"}, {"frequency_cm-1": 154, "part_pm_per_V": 0.44, "kinetic_energy": "91% on Mg"}]}, "r_pm_per_V": {"r23": -2.08, "r33": 2.05, "r42": -1.34, "r13": -1.14, "r51": -0.06}, "electrons_parts_pm_per_V": {"r23": -0.81, "r33": 0.64, "r42": -0.82, "r13": 0.17, "r51": 0.17}, "ions_parts_pm_per_V": {"r23": -1.27, "r33": 1.41, "r42": -0.52, "r13": -1.31, "r51": -0.23}, "refractive_indices_for_light_polarised": {"along a": 3.227, "along b": 3.195, "along c": 3.18}}, "ground_state": {"method": "r²SCAN+rVV10", "program": "dft", "energy_above_hull_meV_per_atom": 0, "magnetic_order": "none"}, "notes_on_the_results": {"notes": ["The electrons' response keeps r²SCAN's own gap, which is about 0.8 eV on its k-mesh, though a mesh can miss the band edges. The cell is clamped, as above its acoustic resonances, so the part that a piezoelectric strain adds is left out.", "The product n³r is largest for about the same light and field as r.", "The ratio of n³r to the clamped permittivity along the field is largest for about the same light and field as r."]}, "run_times": {"this_property": ["r²SCAN DFPT Raman tensors and χ⁽²⁾ with their ground state (10 atoms, 75 k-points, 1,352-point k-mesh for the density and further k-points of its own for the field's response): 26 min on 16 vCPUs (AMD EPYC).", "r²SCAN+rVV10 finite-difference Γ-point phonons with their ground state (10 atoms, 60 k-points): 1.7 min on 16 vCPUs (AMD EPYC).", "r²SCAN DFPT permittivity and Born charges with their ground state (10 atoms, 60 k-points, 360-point k-mesh for the density and further k-points of its own for the field's response): 2.8 min on 16 vCPUs (AMD EPYC).", "Together these used 8.0 vCPU-hours."]}}